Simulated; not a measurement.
{"formula": "Rb2KVF6", "space_group": "C2/m", "property": "relaxed structure and formation energy", "method": {"name": "r²SCAN+U (U = 1 eV on V)", "program": "dft", "known_error": "On oxides and halides with a U in our tests, it missed measured formation enthalpies by 0.03 eV per atom and volumes by 1% on average. Its competing phases and elements may have used one too. Put on one zero, their energies agreed within 0.13 meV per atom in nine of ten, but about one magnetic run in fifty ended in another state."}, "notes": ["A learned potential took the relaxation's first steps, and DFT finished it. No distortion of lower symmetry was looked for, except any that an order of spins or orbitals brings, so the crystal may be unstable against one.", "The hull is built from a list of measured and predicted phases of these elements, in the same method. Most of those were relaxed by a learned potential and then loosely by DFT, which in a few left the potential's cell as it was.", "The energies of the metals with a U, and of O₂, F₂ and Cl₂, each have a shift that is fitted to measured formation enthalpies.", "In our tests on fluorides of Cr and Co, the method favoured the metal's higher valence by about 0.2 eV per metal atom, which bears on the energy above the hull.", "A label such as F1 counts that element's sites, in the structure's order.", "The formation energy is relative to bcc Rb, bcc K, V's fitted energy and F₂'s fitted energy.", "In our tests on five chlorides and bromides, the gap in r²SCAN with a U was up to 1.5 eV too narrow. We have tested no fluoride, whose gap may be several eV too narrow.", "r²SCAN+U can choose the wrong magnetic order, or give one to a crystal that really has none.", "With a U, an order of the d orbitals can distort a crystal far more than it really does."], "caution": "Some of these results are doubtful; see the notes after them.", "values": {"formation_energy_eV_per_atom": -3.173, "energy_above_hull_meV_per_atom": 0, "band_gap_eV": 1.85, "gap_is_direct": false, "least_direct_gap_eV": 1.89, "density_g_per_cm3": 3.58, "volume_Å3_per_atom": 17.41, "magnetic_order": "ferromagnetic", "kind_of_order_is_decided_in_this_method": false, "net_moment_μB_per_formula_unit": 2.0, "dimensions_of_bonding": 3, "is_polar": false, "nearest_neighbours_Å": {"V–F": 1.94, "K–F": 2.53, "Rb–F": 2.85}, "neighbours": {"Rb": "11 F at 2.85 to 3.42 Å [1 more F at 3.56 Å]", "K": "6 F at 2.53 Å [KF₆ octahedron, angles 86 to 94°]", "V": "6 F (2 at 1.94 and 4 at 1.95 Å) [VF₆ octahedron]", "F1": "1 V at 1.94 Å, 1 K at 2.53 Å and 3 Rb (1 at 2.85 and 2 at 3.13 Å)", "F2": "1 V at 1.95 Å, 1 K at 2.53 Å and 4 Rb at 2.91 to 3.42 Å"}, "shortest_distances_of_other_pairs_Å": {"Rb–V": 3.78, "Rb–K": 3.82}, "lowest_mixture_of_other_formulas": [{"formula": "Rb3VF6", "space_group": "P2_1/c", "share_of_atoms": 0.667, "formation_energy_eV_per_atom": -3.147, "structure_is_by_analogy": true}, {"formula": "K3VF6", "space_group": "P2_1/c", "share_of_atoms": 0.333, "formation_energy_eV_per_atom": -3.169, "structure_is_by_analogy": true}], "energy_above_that_mixture_meV_per_atom": -19}, "measured": ["The calculation began from the structure of COD 1534153 (Alter and Hoppe, Zeitschrift für anorganische und allgemeine Chemie 412, 110, 1975).", "Measured on Rb2KVF6 (elpasolite, Fm-3m): density 3.59 g/cm³ (powder).", "Measured on KRb2VF6 (Fm-3m): volume 17.36 Å³/atom (diffraction)."], "structure": {"cell": {"a": 10.818, "b": 6.192, "c": 6.372, "beta": 125.36}, "sites": [["Rb", "4i", 0.2466, 0, 0.7453], ["K", "2a", 0, 0, 0], ["V", "2d", 0, 0.5, 0.5], ["F", "4i", 0.2843, 0, 0.2267], ["F", "8j", 0.0316, 0.2786, 0.3181]], "relaxed_in": "r²SCAN+U (U = 1 eV on V)", "before_relaxation": {"source": "a measured one from the Crystallography Open Database", "space_group": "Fm-3m", "cell": {"a": 8.855}, "sites": [["Rb", "8c", 0.25, 0.25, 0.25], ["K", "4a", 0, 0, 0], ["V", "4b", 0.5, 0.5, 0.5], ["F", "24e", 0.28, 0, 0]]}}, "notes_on_the_results": {"notes": ["The lowest orders that were compared lie within 1 meV per magnetic atom of each other, so in this method the crystal would order only below about 10 K, if at all, unless other pairs of spins couple more strongly.", "The crystal's relaxation began in space group Fm-3m with 10 atoms in the primitive cell, and didn't keep that symmetry.", "Another structure of this formula, one from Alexandria in space group P2_1/c, is level with the crystal, and has nearly the same volume.", "Another structure of this formula, a measured one (COD 1534153) in space group Fm-3m, lies 3 meV per atom above the crystal, which counts as a tie, and has nearly the same volume.", "The magnetic order is undecided, since the lowest states are too close to rank with confidence.", "Occupations of the d shells' natural orbitals, out of 1 for each spin, with U = 1 eV on V: V, majority 0.99 × 2, 0.20 × 2, 0.11 and minority 0.18 × 2, 0.09, 0.07 × 2.", "The electrons with a U may settle in several states, and this is the lowest that a search found in this cell. The orbitals with a U have less symmetry than the starting structure, and the atoms were free to follow.", "The band gap is indirect, from the zone-boundary point k = (0.5, 0.5, −0.5) to Γ. Both edges of the gap belong to the majority spin. The least direct gap within one spin lies at the zone-boundary point k = (0.5, 0.5, −0.5). Here k is in the reciprocal axes of the conventional cell."]}, "run_times": {"relaxation_and_ground_state": ["r²SCAN+U single point, 2 runs (10 atoms, 4×4×4 k-mesh, spin-polarised): 10 to 12 s each on 4 vCPUs (AMD EPYC).", "r²SCAN+U search for the lowest filling of the orbitals, 3 runs (10 atoms, 16 k-points, spin-polarised, light settings): 8 to 67 s each on 4 vCPUs (AMD EPYC), summing to 1.9 min.", "r²SCAN+U single point, 16 runs: from 5 s (10 atoms, 45 k-points, light settings) to 16 s (10 atoms, 4×4×4 k-mesh, spin-polarised) on 4 vCPUs (AMD EPYC), summing to 2.9 min.", "r²SCAN+U single point, 4 runs (spin-polarised): from 7 s (20 atoms, 24 k-points, light settings) to 15 s (20 atoms, 108 k-points) on 16 vCPUs (AMD EPYC), summing to 41 s.", "r²SCAN+U relaxation, 3 runs (10 atoms, 4×4×4 k-mesh, spin-polarised): from 9 s (2 steps) to 50 s (11 steps) on 4 vCPUs (AMD EPYC), summing to 80 s.", "r²SCAN+U single point with band energies, 2 runs (10 atoms, 6×6×6 k-mesh, spin-polarised): 13 s (bands at 39 k-points) and 18 s (bands at 116 k-points) on 16 vCPUs (AMD EPYC).", "Together these used 46 vCPU-minutes."]}}